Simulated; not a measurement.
{"formula": "EuCuCmTe3", "space_group": "Cmcm", "property": "magnetic ordering temperature, exchange couplings and magnons", "method": {"name": "r²SCAN+U (U = 5.4 eV on Eu) linear response, with a classical Monte Carlo", "program": "The DFT code and UppASD 6.0.2", "known_error": "In our tests its ordering temperature was within a fifth of the measured one for two antiferromagnetic insulators of Eu, but up to nearly twice it for two ferromagnetic ones and for MnF₂, and 14 to 41% too low for 9 of 12 insulators of 3d elements."}, "notes": ["These values belong to the calculated collinear order, which may well not be the real one, and another order would have others.", "The spins are turned slightly, with all the electrons free to relax, and the energy is mapped on E = −Σ J e·e over pairs of unit vectors, so a positive J favours parallel spins.", "The response is on a k-mesh of 96 points, with 132 empty bands and a smearing of 0.05 eV.", "The Curie–Weiss temperature is much rougher than an ordering temperature, and can have the wrong sign where couplings compete.", "With the same couplings, quantum spins S would have mean-field and Curie–Weiss temperatures (S + 1)/S times as large as these classical ones.", "The model leaves out the spins' dipolar energy, which matters where they order at a few kelvin.", "With a U the couplings and magnons may still be too strong. Classical spins order too low, which can hide that in the temperature.", "The remaining notes are on the crystal's structure and ground state.", "Nearly all the compounds of Cm from which the hull is built are copies of like elements' compounds, so a missing competing phase is likelier than usual.", "r²SCAN can make the volume of a compound of divalent Eu 5% too small.", "r²SCAN puts europium's filled 4f states too high, so the real gap may be much wider than r²SCAN's.", "With spin–orbit coupling a gap in r²SCAN+rVV10 is usually too narrow, so it needn't be nearer the real one than the gap without.", "r²SCAN+rVV10 can choose the wrong magnetic order, or give one to a crystal that really has none."], "caution": "Some of these results are doubtful; see the notes after them.", "values": {"curie_temperature_K": null}, "structure": {"cell": {"a": 4.322, "b": 14.263, "c": 11.422}, "sites": [["Eu", "4c", 0, 0.2454, 0.25], ["Cu", "4c", 0, 0.5287, 0.25], ["Cm", "4a", 0, 0, 0], ["Te", "4c", 0, 0.9185, 0.25], ["Te", "8f", 0, 0.3551, 0.5712]], "relaxed_in": "r²SCAN+rVV10", "starting_structure": "a guess, made by putting other elements into another crystal's structure, with its cell estimated from like compounds, by learned potentials and a fit to DFT's volumes"}, "ground_state": {"method": "r²SCAN+rVV10", "program": "dft", "energy_above_hull_meV_per_atom": 0, "magnetic_order": "ferrimagnetic", "kind_of_order_is_decided_in_this_method": false}, "notes_on_the_results": {"notes": ["Because of the f moments of Cm, none of the figures below is given as a value.", "In this calculation it is an insulator, with a gap of 0.72 eV. That is judged on a k-mesh, between whose points so narrow a gap may close. Its spins are Eu 6.98 and Cm 6.98 μB, with what they induce around them. Spin–orbit coupling is left out, and the functional describes the f moments of Cm badly, so what follows may be far from the truth.", "The chief couplings in meV, each with the first atom's number of such neighbours and how their spins lie: Eu–Eu +0.23 (2 at 4.32 Å, parallel), +0.16 (4 at 6.11 Å, parallel); Eu–Cm +0.40 (1 at 4.52 Å, opposed), +0.25 (1 at 4.52 Å, parallel), +0.10 (2 at 5.10 Å, opposed), +0.06 (2 at 5.10 Å, parallel), −0.59 (4 at 6.25 Å, half opposed); Cm–Cm −0.22 (2 at 5.71 Å, opposed). They are chosen by strength, number and nearness, and the strongest left out is Cm–Cm +0.13 (1 at 4.32 Å, parallel), +0.05 (1 at 4.32 Å, parallel).", "All of one atom's couplings add up to: Eu +1.02, Cm +0.56 meV. In such a sum each counts as positive where it favours this order. The model fades them out between 7 and 14 Å, and each sum is of the faded ones, though the chief couplings are given whole. Pairs that the crystal's symmetry relates have different couplings in this order, which no Heisenberg model on a rigid lattice would give. The couplings are therefore averaged, and then add up to: Eu +1.31, Cm +0.84 meV. In the model, parallel spins lie 1.1 meV per spin above this order, with the structure held.", "Cooled in UppASD, the model ends in a spiral or canted state, 0.76 meV per spin below this order. That gain is 58.5% of the cooled state's energy. In that state the Eu–Cm pairs at 4.52 Å that are opposed in this order have a mean cosine of +1.00, and the Eu–Cm pairs at 6.25 Å that are parallel in this order have a mean cosine of −1.00. That is for the averaged couplings. With those that were calculated, a small turn lowers this order's energy markedly, so a canted state or another order may lie lower.", "In a classical Monte Carlo (UppASD) the cooled state orders at 5.5 K, against 10 K in mean field. That state isn't the collinear order that was calculated. Couplings from small turns may not hold so far from the calculated order, so they suggest only that turning some spins would lower it. In one direction its order has next to no stiffness, since its layers or chains are hardly coupled or since couplings cancel, and a lone layer or chain of such spins never quite orders. So the Monte Carlo's figure is only an estimate: the temperature at which the order spreads across the finite sample that was simulated, or across one of its layers. Whether and where the real crystal orders would depend on its anisotropy and on quantum fluctuations, which are left out. The Curie–Weiss temperature is −4.1 K for these classical spins. In a ferrimagnet the Curie–Weiss temperature describes only the susceptibility far above the transition, and says little about the transition itself.", "In our tests this response put near neighbours' couplings up to about 4 meV too far in favour of the order that it started from. With couplings as weak as these, that can decide whether the order is stable, and raise its temperature and its magnons' energies and speeds.", "The remaining notes are on the crystal's structure and ground state.", "The magnetic order is undecided, since the lowest states are too close to rank with confidence.", "The gap depends on the order: in r²SCAN+rVV10 and on the same k-points, another state, with opposed spins and no net moment, has a gap that is 0.05 eV wider."]}, "run_times": {"this_property": ["r²SCAN+U single point (12 atoms, 81 k-points, spin-polarised, light settings): 12 s on 16 vCPUs (AMD EPYC).", "r²SCAN+U single point with exchange couplings (12 atoms, 96 k-points, spin-polarised): 9.6 min on 32 vCPUs (Intel Xeon).", "UppASD, classical Heisenberg Monte Carlo temperature scan with the model's ground state (4 spins and 250 couplings per cell, supercells of some thousands of spins): 41 s on 16 vCPUs (AMD EPYC).", "Together these used 5.4 vCPU-hours."]}}